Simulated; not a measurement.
{"formula": "CrPaSe4", "space_group": "C2/c", "property": "band gap", "method": {"name": "HSE06, without phonons or spin–orbit coupling, but for the values that name the coupling", "program": "dft", "known_error": "In our tests on 44 magnetic insulators of 3d metals, HSE06 missed the measured gap, mostly an edge of absorption, by 0.7 eV on average, and was usually too wide."}, "notes": ["The least direct gap is taken within one spin.", "HSE06's band edges were sought on its k-mesh, at points where the ground state's bands lie at or near their edges, and where its own levels pointed to a narrower gap. So a place that symmetry doesn't fix is usually taken from those bands, and is only rough.", "HSE06 can open a false gap in a magnetic chalcogenide, pnictide or intermetallic compound of V, Cr, Fe, Co or Ni that is really a metal, or make a real gap far too wide: in one of our tests three times the measured one.", "That is with the moments along c, and is only an estimate, since a magnet's band edges may be other states in the two methods.", "Coordinates of k are in the reciprocal axes of the conventional cell.", "The remaining notes are on the crystal's structure and ground state.", "Few compounds of Pa have been made, so a missing competing phase is likelier than usual.", "r²SCAN can choose the wrong magnetic order, or give one to a crystal that really has none."], "caution": "The crystal's structure or ground state is in some doubt; see the notes after the results.", "values": {"band_gap_eV": 0.98, "gap_type": "indirect", "valence_top_at": "near k = (0.1, 0, 0.32)", "conduction_bottom_at": "near k = (0.01, 1, −0.39)", "least_direct_gap_eV": 1.07, "least_direct_gap_at": "near k = (0.14, 0, 0.29)", "band_gap_with_spin_orbit_eV": 0.97}, "structure": {"cell": {"a": 8.148, "b": 13.519, "c": 6.403, "beta": 127.12}, "sites": [["Cr", "4e", 0, 0.0741, 0.25], ["Pa", "4e", 0, 0.6358, 0.25], ["Se", "8f", 0.1456, 0.2137, 0.1468], ["Se", "8f", 0.2505, 0.036, 0.7354]], "relaxed_in": "r²SCAN", "starting_structure": "a calculated one from the Alexandria database"}, "ground_state": {"method": "r²SCAN", "program": "dft", "energy_above_hull_meV_per_atom": 44, "band_gap_eV": 0.44, "band_gap_with_spin_orbit_eV": 0.43, "magnetic_order": "ferromagnetic"}, "notes_on_the_results": {"notes": ["Both edges belong to the majority spin.", "The gap with spin–orbit coupling is HSE06's, less the 0.01 eV that the coupling takes from the gap in r²SCAN on this structure.", "The coupling changes the ground state's gap by at most a third, and on average narrows its direct gaps by under a third of the least one, so the bands are taken not to be inverted by it.", "The remaining notes are on the crystal's structure and ground state.", "The gap depends on the magnetic order: on the k-points of the final runs in r²SCAN, an order with opposed spins at +6.1 meV per Cr has a gap about 0.3 eV wider than the given order's."]}, "run_times": {"this_property": ["HSE06 single point with band energies, 2 runs (12 atoms, 36 k-points, bands at 11 k-points, spin-polarised): 11 min each on 16 vCPUs (Intel Xeon).", "PBEsol+U single point, 6 runs (12 atoms, 12 k-points, spin-polarised): 18 to 32 s each on 4 vCPUs (Intel Xeon), summing to 2.6 min.", "PBEsol+U search for the lowest filling of the orbitals (12 atoms, 12 k-points, spin-polarised, light settings): 2.5 min on 4 vCPUs (Intel Xeon).", "Together these used 6.2 vCPU-hours."]}}